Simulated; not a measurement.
{"formula": "Rb3MnSc2S6", "space_group": "C2/m", "property": "magnetic ground state among collinear orders", "method": {"name": "r²SCAN", "program": "dft", "known_error": "On insulators without a U in our tests, it told rightly whether a magnet has a net moment or is an antiferromagnet in 124 of 135, missed measured ordered moments by 0.4 μB on average, and gave an order to 9 of 22 that really have none. Its competing phases and elements may have used any of our builds. Put on one zero, their energies agreed within 0.13 meV per atom in nine of ten, but about one magnetic run in fifty ended in another state."}, "notes": ["The moments are spins alone, and a site's is that within a sphere whose radius is about 0.4 of its atom's shortest bond.", "A label such as S1 counts that element's sites, in the structure's order."], "caution": "Some of these results are doubtful; see the notes after them.", "structure": {"cell": {"a": 6.752, "b": 11.217, "c": 7.916, "beta": 107.38}, "sites": [["Rb", "2a", 0, 0, 0], ["Rb", "4g", 0, 0.3283, 0], ["Mn", "2d", 0, 0.5, 0.5], ["Sc", "4h", 0, 0.1628, 0.5], ["S", "4i", 0.2216, 0, 0.6936], ["S", "8j", 0.2144, 0.3416, 0.6741]], "relaxed_in": "r²SCAN", "starting_structure": "a calculated one from the Alexandria database"}, "values": {"magnetic_order": "antiferromagnetic", "kind_of_order_is_decided_in_this_method": false, "net_moment_μB_per_formula_unit": 0.0, "site_moments_μB": {"Mn": [3.79, -3.79], "S1": [0.04, -0.04], "S2": [0.05, -0.05]}, "list_of_orders": [{"order": "the ground state's order (spins opposed in half of the Mn–Mn pairs at 6.55 Å and none at 7.92 Å)", "energy_meV_per_magnetic_atom": -1.0}, {"order": "spins opposed in half of the Mn–Mn pairs at 6.55 Å and all at 7.92 Å", "energy_meV_per_magnetic_atom": -0.7}, {"order": "spins opposed in none of the Mn–Mn pairs at 6.55 Å and all at 7.92 Å", "energy_meV_per_magnetic_atom": -0.4}, {"order": "parallel spins", "energy_meV_per_magnetic_atom": 0}, {"order": "spins opposed in all of the Mn–Mn pairs at 6.55 Å and all at 7.92 Å", "energy_meV_per_magnetic_atom": 2.5}]}, "ground_state": {"method": "r²SCAN", "program": "dft", "energy_above_hull_meV_per_atom": 58}, "notes_on_the_results": {"notes": ["By their coarse meshes of k-points, the list's energies can be several meV off.", "The magnetic order is undecided, since the lowest states are too close to rank with confidence. One of them has a net moment of 4.0 μB per formula unit, and the values are for another. Spins are opposed in half of the Mn–Mn pairs at 6.55 Å and in all at 6.75 Å. The spins form alternating (110) layers, 5.6 Å apart. With its spins parallel, the net moment is 4.00 μB per formula unit, which counts the spin outside the spheres too.", "This is the lowest state found from six collinear starts. The list's distances and energies, per Mn, are from rougher runs with fewer k-points, on the structure relaxed from parallel spins. With the full k-points, and relaxed only where that promised a gain, this state lies 1.0 meV per Mn below parallel spins. Relaxing this order promised next to no gain, so its structure is the one to which the parallel start relaxed. The gap depends on the order: in r²SCAN and on the same k-points, another state, with a net moment of 4.0 μB per formula unit, has a gap that is 0.09 eV narrower. The list leaves out further states, from +2.8 up.", "Without a U, the gap in r²SCAN of a compound with moments on an open d shell can be several times too narrow."]}}